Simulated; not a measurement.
{"formula": "V2CrPt8", "space_group": "C2/m", "property": "plasma frequency and Fermi velocity", "method": {"name": "r²SCAN", "program": "The DFT code and BoltzTraP2 26.3.1", "known_error": "In our tests on 28 metals, its plasma frequencies missed the measured ones by 13% in the median and were mostly too high, most of all in the magnets Fe and FeSn, at 1.7 and 2.6 times the measured."}, "notes": ["BoltzTraP2 interpolated the bands from 3776 irreducible k-points. The sums over the Fermi surface are at 300 K, without spin–orbit coupling. The plasma frequency is Drude's, unscreened. All electrons are taken to have one mean free path λ, which isn't calculated. Correlations that make electrons heavier are left out.", "These are the figures of the magnetic order that is given, and can change much with that order.", "The remaining notes are on the crystal's structure and ground state.", "r²SCAN puts the magnetic metals Cr, Fe and Co too low in energy beside many of their compounds, so one that has been made can seem unstable, most of all where that element is among its competing phases.", "r²SCAN can give a metal moments that are too large, or that the real one lacks, and can choose the wrong order."], "structure": {"cell": {"a": 14.002, "b": 3.882, "c": 6.235, "beta": 106.38}, "sites": [["V", "4i", 0.2776, 0, 0.3482], ["Cr", "2a", 0, 0, 0], ["Pt", "4i", 0.1008, 0, 0.4556], ["Pt", "4i", 0.1811, 0, 0.9146], ["Pt", "4i", 0.3563, 0, 0.8003], ["Pt", "4i", 0.4545, 0, 0.2704]], "relaxed_in": "r²SCAN", "starting_structure": "a calculated one from the Alexandria database"}, "values": {"plasma_frequency_eV": 2.25, "rms_fermi_velocity_1e5_m_per_s": 1.86, "resistivity_times_mean_free_path_1e-16_ohm_m2": 19.9, "lowest_plasma_frequency_eV": 1.81, "highest_plasma_frequency_eV": 2.77, "resistivity_times_mean_free_path_along_best_axis_1e-16_ohm_m2": 13.4, "resistivity_times_mean_free_path_along_worst_axis_1e-16_ohm_m2": 29.9}, "ground_state": {"method": "r²SCAN", "program": "dft", "energy_above_hull_meV_per_atom": 42, "magnetic_order": "antiferromagnetic"}, "notes_on_the_results": {"notes": ["The plasma frequency is 2.77 eV along b, 2.05 at 10° from c and 1.81 at 10° from the normal to the bc plane, with a root mean square of 2.25. On their own k-mesh, these sums have 0.83 states per eV and atom at the Fermi level.", "The resistivity times λ is 13.4 × 10⁻¹⁶ Ω m² along b, 23.4 at 9° from c and 29.9 at 9° from the normal to the bc plane, with a harmonic mean of 19.9."]}, "run_times": {"this_property": ["r²SCAN single point with band energies, 30 runs (22 atoms, 294 k-points, spin-polarised): from 56 s (bands at 72 k-points) to 2.6 min (bands at 291 k-points) on 16 vCPUs (AMD EPYC), summing to 54 min.", "BoltzTraP2, band interpolation and Boltzmann transport, 4 runs (22 atoms): from 4 s (26 bands, 72 irreducible k-points) to 14 s (28 bands, 1,332 irreducible k-points) on 4 vCPUs (AMD EPYC), summing to 30 s.", "BoltzTraP2, band interpolation and Boltzmann transport (22 atoms, 28 bands, 3,776 irreducible k-points): 65 s on 32 vCPUs (AMD EPYC).", "Together these used 15 vCPU-hours."]}}